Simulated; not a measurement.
{"formula": "InSnSb", "space_group": "R3m", "property": "electric field gradients and quadrupole couplings", "method": {"name": "r²SCAN+rVV10", "program": "dft", "known_error": "In our tests on 74 crystals, 83 quadrupole couplings of various elements lay typically 10% from the measured ones, and within 25% four times in five, though small ones can be far off."}, "notes": ["The gradients are for atoms at rest. Vzz is the tensor's principal value of largest size. A coupling is the size of eQVzz/h, for the isotope's tabulated quadrupole moment Q (Stone, IAEA, INDC(NDS)-0833, 2021). A site's number counts its element's sites in the structure's order.", "Spin–orbit coupling is left out, which can move the gradients at and beside In, Sn and Sb. In our tests it moved some heavy elements' by next to nothing, and Bi's in Bi₂Se₃ by over half."], "caution": "Some of these results are doubtful; see the notes after them.", "values": {"sites": {"In1": {"Vzz_1e21_V_per_m2": -3.74, "asymmetry": 0.0, "isotope": "115In", "quadrupole_coupling_size_MHz": 69.8, "highest_NQR_line_MHz": 11.6}, "In2": {"Vzz_1e21_V_per_m2": -1.86, "asymmetry": 0.0, "isotope": "115In", "quadrupole_coupling_size_MHz": 34.7, "highest_NQR_line_MHz": 5.79}, "Sn1": {"Vzz_1e21_V_per_m2": 0.52, "asymmetry": 0.0}, "Sn2": {"Vzz_1e21_V_per_m2": -3.24, "asymmetry": 0.0}, "Sb1": {"Vzz_1e21_V_per_m2": 3.82, "asymmetry": 0.0, "Vzz_axis": "along c", "isotope": "121Sb", "quadrupole_coupling_size_MHz": 50.1, "highest_NQR_line_MHz": 15.0}, "Sb2": {"Vzz_1e21_V_per_m2": 0.03}}}, "structure": {"cell": {"a": 4.25, "c": 33.469}, "sites": [["In", "3a", 0, 0, 0], ["In", "3a", 0, 0, 0.1647], ["Sn", "3a", 0, 0, 0.2722], ["Sn", "3a", 0, 0, 0.7728], ["Sb", "3a", 0, 0, 0.3897], ["Sb", "3a", 0, 0, 0.5542]], "relaxed_in": "r²SCAN+rVV10", "starting_structure": "a calculated one from the Alexandria database"}, "ground_state": {"method": "r²SCAN+rVV10", "program": "dft", "energy_above_hull_meV_per_atom": 132, "magnetic_order": "none"}, "notes_on_the_results": {"notes": ["At Sb2, a coarser mesh of k-points changes the gradient by 29%.", "By Löwdin's projections, Sb1's p orbital along the axis of Vzz holds 1.10 electrons, and the two across it 1.14 each on average; Sb2's p orbital along the axis of Vzz holds 1.12 electrons, and the two across it 1.12 each on average. These counts move charge from anions to cations, so they compare only between sites with like neighbours, and to about 0.03 electron. In our tests an imbalance of under 0.2 electron followed the gradient poorly.", "At In1, In2, Sn1 and Sn2, a coarser mesh of k-points may change the gradient by up to a quarter, or by 0.04 × 10²¹ V/m² where it is small.", "At Sb2 the asymmetry comes out as 0.00, with Vzz along c, and 121Sb's coupling and highest NQR line as 0.372 and 0.112 MHz. Only Vzz is given as a value, and it shows only that the gradient is near zero, since in a metal so small a one may be mostly the k-mesh's noise."]}, "run_times": {"this_property": ["r²SCAN+rVV10 single point with electric field gradients, 2 runs (6 atoms): 11 s (1,250 k-points) and 19 s (2,700 k-points) on 16 vCPUs (AMD EPYC).", "r²SCAN+rVV10 single point (6 atoms, 675 k-points): 24 s on 4 vCPUs (AMD EPYC).", "Together these used 9.6 vCPU-minutes."]}}